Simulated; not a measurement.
{"formula": "Nd2S3", "space_group": "Pnma", "property": "orbital make-up of the electronic states", "method": {"name": "r²SCAN, with Löwdin's projections of the states", "program": "our DFT code", "known_error": "In our tests on 61 crystals, our DFT code and VASP agreed within 0.05 eV on a centre and 1 point on a share nine times in ten, but another choice of orbitals often changes a share by 10 to 60% of itself, and typically moves a centre by 0.1 eV, or by 0.3 for an early metal's d and 0.7 for a metal's p."}, "notes": ["Our DFT code projects the states on free atoms' orbitals, made orthogonal by Löwdin's method, and our own script averages over energy, so counts and shares are approximate.", "A shell's centre is the mean energy of the middle 80% of its filled states, over all its element's atoms, and its marks are the means around their 10% and 90% points. Its count includes its share of the bonds, so a formally empty shell has one too.", "Energies are from the valence-band top, and states are counted down to −17 eV. A shell may have gaps between its marks, so its centre is a mean and needn't be a level. Weight in a distant band can pull a mark far out, and the centre too.", "The shares of the highest filled and the lowest empty state are means over any states that are degenerate with them. Those within 0.3 eV can differ, since a flatter band nearby can outweigh that state.", "The rest of the states lies in shells that aren't named, such as most elements' outer s, or in no orbital, as between the atoms. Most metals' empty p shells aren't projected on, so their neighbours' counts and shares take in part of that weight.", "The d shell of Nd is wide enough to take in part of the neighbours' states, so its weight in the filled states can be too high.", "The remaining notes are on the crystal's structure and ground state.", "Nd is calculated as trivalent, with its 4f electrons held in the core, so their moment and levels are left out. Its PAW file is pslibrary's, regenerated with an added f projector that was set by agreement with VASP."], "caution": "The crystal's structure or ground state is in some doubt; see the notes after the results.", "structure": {"cell": {"a": 7.514, "b": 4.055, "c": 15.687}, "sites": [["Nd", "4c", 0.1444, 0.25, 0.2041], ["Nd", "4c", 0.2648, 0.25, 0.956], ["S", "4c", 0.0098, 0.25, 0.3911], ["S", "4c", 0.1466, 0.25, 0.7811], ["S", "4c", 0.374, 0.25, 0.5673]], "relaxed_in": "r²SCAN", "starting_structure": "a calculated one from the Materials Project"}, "values": {"filled_shells": {"Nd 5d": {"electrons_per_atom": 1.8, "centre_eV": null, "lower_mark_eV": null, "upper_mark_eV": -1.0}, "S 3p": {"electrons_per_atom": 4.7, "centre_eV": -1.99, "lower_mark_eV": -3.4, "upper_mark_eV": -0.6}}, "shares_within_0.3_eV_of_the_valence_band_top_percent": {"S 3p": 92, "Nd 5d": 6, "the rest": 3}, "shares_within_0.3_eV_of_the_conduction_band_bottom_percent": {"Nd 5d": 82, "S 3p": 9, "the rest": 9}, "shares_of_the_highest_filled_state_percent": {"S 3p": 95, "Nd 5d": 2, "the rest": 2}, "shares_of_the_lowest_empty_state_percent": {"Nd 5d": 85, "S 3p": 6, "the rest": 9}}, "ground_state": {"method": "r²SCAN", "program": "our DFT code", "energy_above_hull_meV_per_atom": 0, "magnetic_order_without_4f_moments": "none"}, "notes_on_the_results": {"notes": ["Part of Nd 5d lies far down, among the s bands, which pull its lower mark down to −10.8 eV, and can pull its centre too, which comes out at −3.14 eV, so neither is given as a value.", "The remaining notes are on the crystal's structure and ground state.", "Learned potentials relaxed some other structures of this formula and put them higher, and DFT didn't calculate them, so one may still be lower.", "At its size, the gap in r²SCAN is typically 20 to 40% too narrow, by our tests, and can be under half the real one."]}, "run_times": {"this_property": ["Our DFT code, r²SCAN single point with density of states (20 atoms, 72 k-points, 448-point k-mesh for the density of states): 41 s on 16 vCPUs (AMD EPYC)."]}}